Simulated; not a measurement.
{"formula": "AgNiF5", "space_group": "C2/c", "property": "magnetic ordering temperature, exchange couplings and magnons", "method": {"name": "r²SCAN+U (U = 2.4 eV on Ni) fit to collinear orders' energies, with a classical Monte Carlo", "program": "The DFT code and UppASD 6.0.2", "known_error": "On oxides and fluorides with a U it was mostly too low, and came within a quarter of the measured ordering temperature for 7 of 9 in our first test but only 1 of 11 in a second, where it gave 0.1 to 2 times the measured one, and it was far too high for a ferromagnetic iodide."}, "notes": ["These values belong to the calculated collinear order, which may well not be the real one, and another order would have others.", "The couplings are from the energies of collinear orders, with the relaxed crystal held. 16 runs were made, in cells of up to 28 atoms. The k-meshes have 48 to 96 points.", "The Curie–Weiss temperature is much rougher than an ordering temperature, and can have the wrong sign where couplings compete.", "A coupling's neighbours are the number of such pairs that an atom of its first site has, on average.", "With the same couplings, quantum spins S would have mean-field and Curie–Weiss temperatures (S + 1)/S times as large as these classical ones.", "With a U the couplings and magnons may still be too strong. Classical spins order too low, which can hide that in the temperature.", "The remaining notes are on the crystal's structure and ground state.", "A non-collinear magnetic order, of which none was calculated, may be lower.", "In our tests on five chlorides and bromides, the gap in r²SCAN with a U was up to 1.5 eV too narrow. We have tested no fluoride, whose gap may be several eV too narrow.", "r²SCAN+U can choose the wrong magnetic order, or give one to a crystal that really has none."], "caution": "Some of these results are doubtful; see the notes after them.", "values": {"neel_temperature_K": null, "mean_field_temperature_K": null, "curie_weiss_temperature_K": -54, "model_keeps_the_order": null, "magnon_bandwidth_meV": null, "mean_spins_with_what_they_induce_μB": {"Ni": 2.0}, "chief_couplings": [{"pair": "Ni–Ni", "distance_Å": 3.75, "neighbours": 2, "spins": "opposed", "J_meV": -1.99}, {"pair": "Ni–Ni", "distance_Å": 5.16, "neighbours": 2, "spins": "opposed", "J_meV": -1.56}, {"pair": "Ni–Ni", "distance_Å": 5.16, "neighbours": 2, "spins": "opposed", "J_meV": -0.76}, {"pair": "Ni–Ni", "distance_Å": 5.54, "neighbours": 4, "spins": "parallel", "J_meV": -0.38}, {"pair": "Ni–Ni", "distance_Å": 6.65, "neighbours": 2, "spins": "opposed", "J_meV": -0.71}, {"pair": "Ni–Ni", "distance_Å": 7.08, "neighbours": 2, "spins": "parallel", "J_meV": -1.26}]}, "structure": {"cell": {"a": 7.083, "b": 7.5, "c": 7.498, "beta": 112.05}, "sites": [["Ag", "4a", 0, 0, 0], ["Ni", "4b", 0, 0.5, 0], ["F", "4e", 0, 0.4412, 0.25], ["F", "8f", 0.0374, 0.2483, 0.9493], ["F", "8f", 0.1996, 0.0503, 0.3827]], "relaxed_in": "r²SCAN+U (U = 2.4 eV on Ni)", "starting_structure": "a calculated one, made by putting other elements into a structure from the Materials Project or the Crystallography Open Database and relaxing it with the learned potential PET-OMat"}, "ground_state": {"method": "r²SCAN+U", "program": "dft", "energy_above_hull_meV_per_atom": 19, "magnetic_order": "antiferromagnetic"}, "notes_on_the_results": {"notes": ["They are fitted to E = −Σ J e·e over pairs of unit vectors, so a positive J favours parallel spins. There are 7 couplings, out to 7.5 Å, which take in those of longer bonds. Of the couplings, 1 is too small to tell from none, and taken as none. The fit has no separate term for one bond within that reach. The fit misses the energies by 0.23 meV per spin, where those energies span 10 meV per spin. So large a misfit could hide weak couplings that matter, so the results are rough.", "All of one atom's couplings add up to: Ni +6.02 meV. In such a sum each counts as positive where it favours this order. In the model, parallel spins lie 10 meV per spin above this order, with the structure held.", "Cooled in UppASD, the model ends in a spiral or canted state, 0.10 meV per spin below this order. That gain is 3.2% of the cooled state's energy. In that state the Ni–Ni pairs at 5.16 Å that are opposed in this order have a mean cosine of −0.75, and the Ni–Ni pairs at 7.08 Å that are parallel in this order have a mean cosine of +0.12. The gain is under twice what the fit misses its own energies by, so it doesn't show which state is really lower.", "In a classical Monte Carlo (UppASD) the cooled state orders at 11 K, against 24 K in mean field. Since that state isn't the collinear order that was calculated, neither of its temperatures is given as a value."]}, "run_times": {"this_property": ["r²SCAN+U single point, 15 runs (spin-polarised): from 16 s (14 atoms, 96 k-points) to 48 s (28 atoms, 64 k-points) on 16 vCPUs (AMD EPYC), summing to 6.8 min.", "r²SCAN+U single point (14 atoms, 96 k-points, spin-polarised): 26 s on 4 vCPUs (AMD EPYC).", "UppASD, classical Heisenberg Monte Carlo temperature scan with the model's ground state (4 spins and 28 couplings per cell, supercells of some thousands of spins): 68 s on 16 vCPUs (AMD EPYC).", "Together these used 2.1 vCPU-hours."]}}